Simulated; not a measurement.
{"formula": "C24H20I2N4O10", "space_group": "P-1", "property": "refractive index and optical absorption", "method": {"name": "r²SCAN+rVV10 by independent particles, moved to HSE06's gap, without excitons, local fields, phonons or spin–orbit coupling", "program": "dft", "known_error": "In our tests on three crystals of molecules or rare-gas atoms the refractive index was 6 to 9% too high, partly because their relaxed cells are denser than the measured ones."}, "notes": ["Local fields, which are strong in a molecule or a molecular ion, would lower the index most along its bonds, and can halve the birefringence, though they hardly changed a carbonate's. If p, d or f levels of I form a band edge, spin–orbit coupling mixes them, which can brighten a weak or forbidden transition, though not one that parity forbids, and can shrink the spread between polarisations.", "The onsets rest on HSE06's gap, which is too narrow in such crystals, and leave out excitons, which lower a real edge and so take back much of that error, or reverse it. In our two tests, that gap lay 0.3 and 0.4 eV above the measured edge of absorption.", "Coordinates of k are in the reciprocal axes of the conventional cell."], "caution": "Some of these results are doubtful; see the notes after them.", "values": {"refractive_index_at_long_wavelengths": 1.88, "electronic_permittivity": 3.53, "refractive_index_at_589_nm": 2.04, "refractive_index_at_589_nm_by_polarisation": {"at 4° from c": 1.79, "at 34° from a": 1.99, "at 36° from b": 2.3}, "birefringence_at_long_wavelengths": 0.483, "birefringence_at_589_nm": 0.504, "abbe_number": null, "onset_of_direct_absorption_at_1_per_μm_eV": 2.22, "onset_above_band_gap_eV": 0.02, "onset_of_direct_absorption_at_10_per_μm_eV": 3.43, "direct_absorption_at_589_nm_per_μm": 0, "efficiency_of_an_ideal_solar_cell_0.5_μm_thick_by_direct_absorption_percent": 14.9}, "structure": {"cell": {"a": 6.349, "b": 7.374, "c": 13.648, "alpha": 98.3, "beta": 100.55, "gamma": 92.41}, "sites": [["C", "2i", 0.0151, 0.4109, 0.4889], ["C", "2i", 0.0276, 0.7247, 0.2822], ["C", "2i", 0.0327, 0.5991, 0.7663], ["C", "2i", 0.0646, 0.3205, 0.9915], ["C", "2i", 0.1135, 0.4269, 0.7587], ["C", "2i", 0.1499, 0.6458, 0.0385], ["C", "2i", 0.1704, 0.7248, 0.5496], ["C", "2i", 0.1841, 0.3756, 0.2642], ["C", "2i", 0.2154, 0.4674, 0.0305], ["C", "2i", 0.2453, 0.7031, 0.3155], ["C", "2i", 0.3227, 0.5283, 0.3059], ["C", "2i", 0.4005, 0.8636, 0.3605], ["H", "2i", 0.0341, 0.1406, 0.716], ["H", "2i", 0.1157, 0.1816, 0.9848], ["H", "2i", 0.1756, 0.3627, 0.4992], ["H", "2i", 0.1646, 0.0315, 0.3948], ["H", "2i", 0.2454, 0.9887, 0.6008], ["H", "2i", 0.2412, 0.2392, 0.2544], ["H", "2i", 0.2819, 0.4108, 0.7849], ["H", "2i", 0.3818, 0.4404, 0.0547], ["H", "2i", 0.4276, 0.1327, 0.4204], ["H", "2i", 0.491, 0.5127, 0.3323], ["O", "2i", 0.1063, 0.9101, 0.8223], ["O", "2i", 0.1147, 0.8912, 0.5801], ["O", "2i", 0.3566, 0.6861, 0.552], ["O", "2i", 0.3746, 0.7381, 0.8231], ["O", "2i", 0.4021, 0.1519, 0.6334], ["N", "2i", 0.181, 0.7602, 0.8071], ["N", "2i", 0.3225, 0.0199, 0.394], ["I", "2i", 0.3771, 0.8681, 0.0947]], "relaxed_in": "r²SCAN+rVV10", "starting_structure": "a measured one from the Crystallography Open Database"}, "ground_state": {"method": "r²SCAN+rVV10", "program": "dft", "energy_above_hull_meV_per_atom": 327, "magnetic_order": "none"}, "notes_on_the_results": {"notes": ["Every transition is moved up by 0.72 eV, which makes the least direct gap 2.22 eV, as in HSE06. That is also its band gap, to within 0.02 eV.", "The transition across r²SCAN+rVV10's least direct gap, at a point near k = (0.23, 0.3, 0.05), is weak: its Kane energy 2|p|²/m is 0.18 eV, as a mean over polarisations. The first transition at that point whose mean Kane energy is 1 eV or more lies 2.46 eV higher.", "Some polarisation reaches 1 per μm at 2.22 eV, and each has done so by 3.08 eV. But they don't all reach it at once until 3.25 eV.", "Up to 9 eV, the mean ε₂, smoothed by 0.1 eV, has 5 peaks, of which the lowest in energy and the most prominent are 1.2 at 3.5 eV, 2.7 at 5.2 eV, 3.6 at 6.1 eV and 2.7 at 7.6 eV.", "The mean index doesn't rise from 656 nm to 486, where it is 1.97 and 1.94, so it has no Abbe number.", "Sunlight (AM1.5G) offers 10.5 mA/cm² above the band gap of 2.20 eV, of which a film 500 nm thick on a mirror, with no reflection at its front, absorbs 8.5. With only the radiative loss of a perfect absorber with that gap, a film's efficiency would be 14.9%.", "Spin–orbit coupling, which is left out, narrows the least direct gap by 0.05 eV, and may move the onsets by as much.", "The remaining notes are on the crystal's structure and ground state.", "Its volume ends 6% smaller than in the measured structure from which it began. The calculation leaves out thermal and zero-point expansion.", "In our tests on crystals of molecules, so narrow a gap in r²SCAN+rVV10 was typically 25 to 40% narrower than HSE06's, which may itself be too narrow."]}, "run_times": {"this_property": ["HSE06 single point with band energies (60 atoms, 18 k-points, bands at 9 k-points): 26 s on 32 vCPUs (AMD EPYC).", "r²SCAN+rVV10 single point with independent-particle optics (60 atoms, 32 k-points, 263 bands, k·p interpolation between the k-points): 67 s on 16 vCPUs (Intel Xeon).", "r²SCAN+rVV10 single point with independent-particle optics (60 atoms, 32 k-points, 1 k-point for the optics, 79 empty bands): 51 s on 16 vCPUs (Intel Xeon).", "Together these used 45 vCPU-minutes."]}}